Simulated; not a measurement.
{"property": "energy of a planar fault", "host": "ZnS", "host_structure": "zinc-blende", "fault": "antiphase boundary on (1 1 0)", "series": ["The antiphase boundary on (1 1 0) in zinc-blende crystals", "Planar faults in zinc-blende ZnS"], "definition": "The energy is the excess over the perfect crystal, for each unit of the fault's area. The two elements change places across the boundary, so that as built like atoms bond, as many of each. As it relaxed, its two sides moved 0.9 Å sideways from the ideal structure's.", "method": "r²SCAN, with plane waves and PAW, in a periodic cell of 64 atoms with no vacuum, and two boundaries in its 61 Å. The learned potential PET-MAD relaxed 4 shaken starts. None of those settled as this fault. r²SCAN relaxed the ideal structure, the form that it took with added electrons and a shake of the best, with the atoms and the cell's third vector free. No atom was added or removed. The plane waves faded out smoothly about a cutoff of 360 eV, with Gaussian smearing of 0.01 eV, and energies are taken to zero width. It was relaxed on 7×5×1 k-points, and its energy is on 12×9×1. The DFT code's search for lower electronic states ran on each final structure, and included magnetic ones. HSE06, PBEsol and LDA repeated it as single points on r²SCAN's structures, at 300, 300 and 300 eV. The structures were scaled by 0.994 for PBEsol and 0.983 for LDA, which brings the pure host to that functional's own volume. HSE06 took the coarser mesh, and its energies add r²SCAN's change from that to the finer one. TASK gave band edges alone. There is no spin–orbit coupling, and no vibration or temperature. Neighbours are listed out to 2.85 Å, or to 1.22 times the nearest one's distance if that is more.", "known_errors": "Boundaries of this sort haven't been checked against measurements. Cells half as long again moved 14 faults' energies by 1.2 mJ/m² (0.5%) on average, and at most by 9 (2.5%). A search with about three times the starts changed none of 19 boundaries drawn at random.", "doubts": ["Some of these results are doubtful; see the notes after them."], "fault_energy_mJ_per_m2": {"r2SCAN": 2539, "HSE06": 2567, "PBEsol": 2320, "LDA": 2390}, "agreement": "The methods agree on the sign. They span 247, or 10% of their mean size.", "band_edges": {"about": "These are one-electron levels of the repeated cell, with no exciton. Each shift is from the perfect crystal's edge, aligned by the atoms' potentials midway between faults, and a narrowing over the gap means that the bands overlap. r²SCAN looked for the edges at the crystal's valleys and along lines of the plane's zone, and the other functionals took its best k-points, which are in the cell's first two reciprocal vectors. A share is a level's within 4 Å of a fault's middle, where 25% of the atoms lie. A level that the fault binds weakly or repels depends on the faults' spacing. A shift away from the gap comes from the repetition, and a lone fault has none. Against 12 measured falls of an exciton's energy at stacking faults, HSE06's narrowing had a median error of 23% (0.03 eV). It was within 15% for six of seven faults in 4H-SiC and 78% too large for the (4,1) fault, and 31 to 52% too small in GaN, ZnO and GaAs. Other boundaries' levels weren't checked. Cells half as long again moved five narrowings by 0.02 eV (14%) on average, and more than doubled 3C-SiC's, which is polar.", "HSE06": {"perfect_gap_eV": 3.376, "narrowing_eV": 1.838, "last_filled_level": {"shift_eV": 1.431, "share_near_a_fault": 0.95, "k_in_the_plane": [0.5, 0.0]}, "first_empty_level": {"shift_eV": -0.407, "share_near_a_fault": 0.63, "k_in_the_plane": [0.0, 0.0]}}, "r2SCAN": {"perfect_gap_eV": 2.709, "narrowing_eV": 1.648, "last_filled_level": {"shift_eV": 1.154, "share_near_a_fault": 0.95, "k_in_the_plane": [0.5, 0.0]}, "first_empty_level": {"shift_eV": -0.494, "share_near_a_fault": 0.68, "k_in_the_plane": [0.0, 0.0]}}, "TASK": {"perfect_gap_eV": 3.892, "narrowing_eV": 2.353, "last_filled_level": {"shift_eV": 1.248, "share_near_a_fault": 0.95, "k_in_the_plane": [0.5, 0.0]}, "first_empty_level": {"shift_eV": -1.105, "share_near_a_fault": 0.85, "k_in_the_plane": [0.0, 0.0]}}, "agreement_on_the_narrowing": "The methods agree on the sign. They span 0.705, or 36% of their mean size."}, "at_the_fault_r2SCAN": {"energy_for_each_cell_of_the_plane_meV": 3255.8, "area_of_that_cell_ang2": 20.55, "on_the_coarser_mesh_mJ_per_m2": 2539, "expansion_along_the_normal_ang": 0.13, "nearest_inequivalent_atoms": [{"element": "Zn", "height_ang": -4.87, "neighbours_ang": "1 S at 2.310, 1 S at 2.324, 2 S at 2.333", "bader_charge_e": 0.96}, {"element": "S", "height_ang": -4.78, "neighbours_ang": "2 Zn at 2.333, 1 Zn at 2.346, 1 Zn at 2.357", "bader_charge_e": -0.96}, {"element": "S", "height_ang": -3.0, "neighbours_ang": "1 Zn at 2.310, 2 Zn at 2.315, 1 Zn at 2.351", "bader_charge_e": -0.97}, {"element": "Zn", "height_ang": -2.88, "neighbours_ang": "2 S at 2.315, 1 S at 2.357, 1 S at 2.437", "bader_charge_e": 0.97}, {"element": "S", "height_ang": -0.98, "neighbours_ang": "1 S at 2.119, 1 Zn at 2.437, 2 Zn at 2.459", "bader_charge_e": -0.53}, {"element": "Zn", "height_ang": -0.87, "neighbours_ang": "1 Zn at 2.308, 1 S at 2.351, 2 S at 2.459", "bader_charge_e": 0.53}]}, "starts_on_the_coarser_mesh_r2SCAN": [{"start": "the ideal structure", "atoms": 64, "energy_mJ_per_m2": 2539, "sideways_move_from_the_ideal_ang": 0.86, "ended": "as the one given"}, {"start": "the form that it took with added electrons", "atoms": 64, "energy_mJ_per_m2": 1038, "sideways_move_from_the_ideal_ang": 1.86, "ended": "as another structure"}, {"start": "a shake of the best", "atoms": 64, "energy_mJ_per_m2": 2539, "sideways_move_from_the_ideal_ang": 0.86}], "perfect_crystal_r2SCAN": {"space_group": "F-43m (216)", "unstrained_cell_to_which_the_indices_refer": {"a_ang": 5.39, "b_ang": 5.39, "c_ang": 5.39, "alpha": 90.0, "beta": 90.0, "gamma": 90.0}, "bulk_modulus_at_fixed_shape_and_sites_GPa": 79, "unstrained_gap_eV": 2.71, "atoms": [{"element": "Zn", "neighbours_ang": "4 S at 2.334", "bader_charge_e": 0.97}, {"element": "S", "neighbours_ang": "4 Zn at 2.334", "bader_charge_e": -0.97}]}, "structure_r2SCAN": {"space_group": "Pnnm (58)", "cell_ang": [[3.812, 0.0, 0.0], [0.0, 5.39, 0.0], [0.0, 0.0, 61.244]], "atoms_ang": ["Zn 1.906 3.126 0.827", "S 0.000 4.473 0.820", "Zn 0.000 0.431 2.723", "S 1.906 1.779 2.734", "Zn 1.906 3.125 4.644", "S 0.000 4.472 4.627", "Zn 0.000 0.433 6.525", "S 1.906 1.780 6.555", "Zn 1.906 3.125 8.473", "S 0.000 4.471 8.422", "Zn 0.000 0.439 10.307", "S 1.906 1.781 10.397", "Zn 1.906 3.166 12.304", "S 0.000 4.474 12.178", "Zn 0.000 0.080 14.308", "S 1.906 1.630 14.196", "S 1.906 2.413 16.166", "Zn 0.000 3.962 16.054", "S 0.000 -0.431 18.184", "Zn 1.906 0.876 18.058", "S 1.906 2.261 19.965", "Zn 0.000 3.604 20.055", "S 0.000 -0.428 21.940", "Zn 1.906 0.918 21.889", "S 1.906 2.262 23.808", "Zn 0.000 3.610 23.837", "S 0.000 -0.430 25.736", "Zn 1.906 0.918 25.719", "S 1.906 2.264 27.629", "Zn 0.000 3.611 27.639", "S 0.000 -0.431 29.543", "Zn 1.906 0.917 29.535", "S 1.906 2.265 31.441", "Zn 0.000 3.612 31.449", "S 0.000 -0.431 33.355", "Zn 1.906 0.916 33.345", "S 1.906 2.266 35.248", "Zn 0.000 3.613 35.265", "S 0.000 -0.433 37.176", "Zn 1.906 0.915 37.147", "S 1.906 2.267 39.044", "Zn 0.000 3.613 39.095", "S 0.000 -0.434 41.019", "Zn 1.906 0.908 40.929", "S 1.906 2.264 42.800", "Zn 0.000 3.571 42.926", "S 0.000 -0.282 44.818", "Zn 1.906 1.267 44.930", "Zn 1.906 2.776 46.676", "S 0.000 4.325 46.788", "Zn 0.000 0.471 48.680", "S 1.906 1.779 48.806", "Zn 1.906 3.134 50.677", "S 0.000 4.476 50.587", "Zn 0.000 0.430 52.511", "S 1.906 1.775 52.562", "Zn 1.906 3.128 54.459", "S 0.000 4.476 54.430", "Zn 0.000 0.430 56.340", "S 1.906 1.777 56.357", "Zn 1.906 3.126 58.261", "S 0.000 4.474 58.250", "Zn 0.000 0.431 60.157", "S 1.906 1.778 60.164"]}, "notes_on_the_results": {"doubts": ["This boundary is only metastable. "]}, "run_times": ["r²SCAN relaxation of the perfect crystal, in the DFT code (2 atoms): 7 s on 8 vCPUs (AMD EPYC).", "a search of a boundary's structures on the learned potential PET-MAD (64 atoms): 38 s on 16 vCPUs (AMD EPYC).", "r²SCAN relaxation of a fault, with single points of it and of the perfect crystal, in the DFT code, 2 runs (64 atoms): 954 to 971 s each on 16 vCPUs (AMD EPYC 9755, Intel Xeon).", "r²SCAN relaxation of a fault under its strain or carriers, with single points of it and of the perfect crystal, in the DFT code (64 atoms): 4,982 s on 32 vCPUs (Intel Xeon).", "HSE06 single points on r²SCAN's structures, in the DFT code (64 atoms): 1,210 s on 16 vCPUs (AMD EPYC 9755).", "PBEsol search for the perfect crystal's volume, in the DFT code (2 atoms): 4 s on 8 vCPUs (AMD EPYC).", "PBEsol single points on r²SCAN's structures, in the DFT code (64 atoms): 217 s on 16 vCPUs (AMD EPYC 9755).", "LDA search for the perfect crystal's volume, in the DFT code (2 atoms): 4 s on 8 vCPUs (AMD EPYC).", "LDA single points on r²SCAN's structures, in the DFT code (64 atoms): 204 s on 16 vCPUs (AMD EPYC 9755).", "TASK single points on r²SCAN's structures, in the DFT code (64 atoms): 21 s on one H100."]}